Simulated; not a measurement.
{"material": "amorphous SiO₂/largely crystalline HfO₂ with an oxide layer of 75% Dy and 25% Gd", "family": "dipole layers between amorphous silica and largely crystalline hafnia", "design": {"dopant": "Gd", "codopant": "Dy", "share": 75}, "added_cations_1e14_per_cm2": {"Dy": 5.44, "Gd": 1.81}, "method": "Learned potentials made this structure. NEP89 quenched the two films, and PET-MAD relaxed them, and then, with every mass set to 25 u, melted the middle of the stack at 5000 K, held it at 3200 K for 4.5 ps, cooled it to 1400 K in 9 ps and then to 100 K, and relaxed it. r²SCAN in VASP at 420 eV (PAW, Γ point, dipole correction) then relaxed it for up to 12 steps, towards 0.12 eV/Å. Atoms tagged 0 stayed where the potentials put them, and those tagged 2 moved as one body. A threshold shift is the vacuum step of a blank, which is the same stack with a layer of HfO₂, less this stack's. The learned potential is poor for open 4f shells, so it melted Y in place of Dy, and only the DFT relaxation tells the two apart. There Dy is trivalent, with its 4f electrons held in the core, so their levels are left out of the gap. The learned potential is poor for open 4f shells, so it melted Y in place of Gd, and only the DFT relaxation tells the two apart. There Gd is trivalent, with its 4f electrons held in the core, so their levels are left out of the gap. Our DFT code has no PAW file of Eu, Gd or Yb with 4f in the core, so VASP calculated these cells. The undoped ones are our DFT code's.", "check_against_measurements": "This method missed its check: for six elements, differences between mean shifts were 0.32 V off, where 0.25 was allowed and predicting no change gives 0.44. That supports a large change's direction, and not its size. The other quantities are unchecked. Measured with Dy alone, in other stacks: about −0.25 V from a 1 nm cap, of which an unknown share reached the interface (Van Elshocht et al., Journal of Vacuum Science and Technology B 27, 209, 2009). Measured with Gd alone, in other stacks: about −0.35 V from a cap of unknown dose, though +0.11 V without the gate's silicon overlayer (Caraveo-Frescas et al., Applied Physics Letters, 2012).", "limits": "There is no silicon channel, gate metal or fixed charge, and the layer was put at the interface by hand. The potentials have no explicit long-range electrostatics. PET-MAD's energies favour large dipoles more than r²SCAN's do, so it probably exaggerates differences between layers. The slab's free faces can set its gap. The melt's height is fixed by an assumed volume for each oxide, which the added thickness mostly repeats.", "note": "This is one small glass. Its step scatters from glass to glass by 0.6 to 1.2 V, depending on the layer, so only the mean of many is a prediction. A state's shares are of its weight inside VASP's PAW spheres, and another division would give other shares.", "caution": "Some of these results are doubtful; see the notes after them.", "zero_of_the_shifts": "The blank only adds HfO₂ to HfO₂, which should shift nothing, yet its vacuum step lies 0.26 ± 0.05 V from that of the stack with no layer, for an unknown cause. So the zero of these shifts is unsure by about that much, and those from the blank were mostly more negative than the measured ones.", "threshold_shift_of_all_cells_V": {"mean": -0.451, "standard_error": 0.075, "cells": 128, "mean_from_the_stack_with_no_layer": -0.186}, "r2SCAN": {"vacuum_step_hafnia_less_silica_eV": -0.655, "slab_gap_eV": 4.46, "highest_filled_state_shares": {"Si": 0.0, "O": 0.95, "Hf": 0.05, "Dy": 0.0, "Gd": 0.0}, "lowest_empty_state_shares": {"Si": 0.07, "O": 0.29, "Hf": 0.2, "Dy": 0.33, "Gd": 0.1}, "threshold_shift_V": -0.196, "largest_force_left_eV_per_angstrom": 0.19, "dopants": {"Dy": {"effective_coordination_number": 5.37, "oxygen_bond_angstrom": 2.241, "share_of_its_oxygens_on_Si": 0.54, "share_of_its_oxygens_on_Hf": 0.46}, "Gd": {"effective_coordination_number": 5.66, "oxygen_bond_angstrom": 2.313, "share_of_its_oxygens_on_Si": 0.36, "share_of_its_oxygens_on_Hf": 0.55}}, "Si_O_Si_bridges": 41, "oxygens_on_one_Si": 14, "O_O_bonds": 0}, "structure_from_the_learned_potentials": {"cell_angstrom": [10.5, 10.5, 29.0], "elements": "Si O Si O O O O O O Si O O O O Si Si O Si O Si O O O O Si O Si Si O O Si O O Si Si Si O O O Si O Si O O O Si Si Si Si O O O O O O O O O O O Si Si O O Si O O Si O O O O O O O Hf Hf O O Hf O O O Hf O O Hf O Hf O O Hf O Hf O O Hf Hf O O Hf O O Hf O O O O Hf Hf Hf O O O O O Hf O Hf O O O O O O O O Hf Hf O O O Hf Hf Hf O O O O O O Hf Hf O Dy Dy Gd O Dy O O O O O Dy O O O Dy O O O Gd Dy", "tags": "00010100001101010001111001111001111101100101001000011001000111011110001111212111112121212121211111221211212122221112212222211211122122121222122211111111111111111111", "positions_angstrom": [[9.522, 5.212, 6.425], [1.116, 10.161, 7.635], [8.882, 2.516, 6.418], [1.596, 8.383, 14.211], [2.77, 6.05, 5.592], [8.168, 2.773, 12.765], [8.828, 3.955, 5.641], [6.67, 3.954, 8.991], [2.35, 8.626, 5.71], [1.227, 9.735, 6.046], [10.376, 8.197, 12.363], [1.552, 4.065, 13.04], [7.623, 1.512, 6.151], [4.074, 8.361, 9.998], [9.323, 7.994, 6.364], [3.467, 4.488, 9.214], [2.025, 3.406, 5.33], [4.542, 7.228, 8.875], [2.175, 1.933, 7.381], [1.446, 7.989, 12.653], [8.596, 1.211, 10.588], [0.193, 1.313, 9.143], [6.414, 5.462, 13.769], [5.944, 7.46, 8.057], [6.15, 8.318, 6.677], [2.271, 9.215, 11.85], [9.314, 7.027, 11.832], [10.33, 8.105, 9.385], [2.635, 0.181, 9.643], [8.635, 5.38, 7.792], [1.447, 2.0, 5.923], [5.028, 9.778, 16.412], [6.381, 2.381, 10.886], [5.289, 10.448, 14.968], [1.541, 3.082, 14.317], [4.844, 5.52, 14.178], [1.71, 0.561, 5.202], [4.226, 3.077, 9.438], [5.616, 1.551, 15.172], [3.375, 7.465, 6.161], [9.518, 6.581, 5.582], [8.0, 2.607, 11.173], [7.717, 8.217, 6.257], [4.481, 5.738, 9.446], [3.365, 7.484, 7.786], [2.111, 4.739, 6.306], [2.514, 5.04, 12.128], [8.258, 4.146, 8.768], [6.875, 0.624, 7.317], [3.033, 4.495, 7.602], [9.944, 7.774, 7.871], [6.687, 9.94, 14.28], [2.009, 6.571, 12.187], [5.924, 9.937, 6.769], [8.842, 2.826, 8.016], [9.719, 9.507, 9.871], [4.935, 7.755, 5.705], [0.576, 4.932, 6.804], [10.242, 9.147, 5.676], [1.444, 8.192, 9.629], [9.265, 0.446, 9.332], [5.783, 2.685, 9.41], [5.98, 1.523, 8.309], [9.657, 6.919, 10.236], [2.633, 9.124, 10.224], [8.691, 3.866, 10.338], [9.712, 5.649, 12.531], [1.67, 0.915, 8.533], [10.326, 1.927, 6.046], [8.086, 10.448, 8.162], [3.964, 5.042, 12.859], [2.48, 4.579, 10.54], [8.557, 3.736, 19.945], [1.494, 8.977, 19.798], [1.55, 4.717, 23.793], [1.597, 10.39, 18.309], [8.556, 6.162, 22.263], [10.232, 9.25, 17.955], [6.721, 1.246, 18.147], [8.504, 10.493, 18.326], [3.384, 1.298, 18.003], [1.615, 1.173, 20.079], [6.798, 2.326, 21.787], [10.352, 2.659, 19.704], [1.544, 2.273, 23.73], [8.548, 6.418, 20.145], [3.299, 3.569, 23.369], [1.572, 6.468, 19.959], [6.8, 3.576, 23.374], [3.663, 6.622, 18.0], [5.053, 9.967, 23.79], [3.29, 2.593, 19.644], [10.297, 7.569, 21.772], [5.127, 10.351, 18.428], [10.019, 3.891, 17.864], [1.341, 3.685, 15.84], [10.105, 2.437, 16.371], [6.771, 2.581, 19.66], [6.803, 10.296, 21.976], [8.556, 9.974, 23.787], [5.118, 5.218, 18.535], [3.303, 5.04, 21.978], [4.678, 7.113, 14.572], [6.869, 7.878, 19.673], [10.3, 10.295, 21.966], [3.525, 3.955, 17.977], [3.298, 2.319, 21.782], [9.965, 6.573, 18.0], [5.054, 0.91, 22.267], [10.303, 8.823, 23.356], [1.551, 0.907, 22.255], [10.292, 2.323, 21.776], [6.769, 3.993, 18.102], [6.805, 6.484, 18.19], [1.545, 3.701, 19.658], [8.552, 2.281, 23.739], [5.054, 6.158, 22.266], [5.043, 3.72, 19.964], [3.305, 8.821, 23.36], [6.814, 7.574, 21.781], [3.307, 7.567, 21.777], [3.305, 10.292, 21.969], [5.047, 4.719, 23.798], [1.647, 10.081, 16.215], [3.296, 9.207, 18.146], [1.553, 7.526, 23.725], [8.617, 8.981, 19.892], [10.291, 7.829, 19.631], [8.446, 5.186, 18.513], [8.563, 7.53, 23.738], [6.802, 5.046, 21.984], [8.877, 0.727, 16.27], [8.551, 0.914, 22.261], [1.552, 6.153, 22.259], [3.281, 7.784, 19.66], [5.046, 2.276, 23.743], [8.582, 1.19, 20.01], [5.058, 7.527, 23.736], [8.552, 4.724, 23.794], [10.302, 5.04, 21.973], [5.022, 1.173, 20.103], [6.808, 8.824, 23.366], [10.299, 3.57, 23.365], [1.554, 9.967, 23.78], [1.931, 0.118, 14.133], [8.456, 4.866, 13.968], [3.29, 8.164, 16.026], [0.347, 1.928, 14.359], [6.906, 7.725, 14.044], [0.02, 1.375, 18.109], [2.877, 2.167, 14.36], [6.919, 9.261, 18.126], [1.587, 6.847, 16.383], [5.041, 6.412, 20.168], [7.734, 1.459, 14.534], [8.581, 3.305, 15.498], [8.639, 6.929, 15.098], [7.834, 7.535, 12.176], [1.594, 5.276, 17.892], [4.529, 4.626, 15.471], [5.091, 8.924, 19.876], [3.966, 10.031, 14.171], [10.341, 7.921, 16.08], [3.997, 2.721, 16.175]]}, "structure_after_r2SCAN": {"cell_angstrom": [10.5, 10.5, 29.0], "elements": "Si O Si O O O O O O Si O O O O Si Si O Si O Si O O O O Si O Si Si O O Si O O Si Si Si O O O Si O Si O O O Si Si Si Si O O O O O O O O O O O Si Si O O Si O O Si O O O O O O O Hf Hf O O Hf O O O Hf O O Hf O Hf O O Hf O Hf O O Hf Hf O O Hf O O Hf O O O O Hf Hf Hf O O O O O Hf O Hf O O O O O O O O Hf Hf O O O Hf Hf Hf O O O O O O Hf Hf O Dy Dy Gd O Dy O O O O O Dy O O O Dy O O O Gd Dy", "tags": "00010100001101010001111001111001111101100101001000011001000111011110001111212111112121212121211111221211212122221112212222211211122122121222122211111111111111111111", "positions_angstrom": [[9.522, 5.212, 6.425], [1.116, 10.161, 7.635], [8.882, 2.516, 6.418], [1.804, 8.265, 14.144], [2.77, 6.05, 5.592], [8.305, 2.656, 12.73], [8.828, 3.955, 5.641], [6.67, 3.954, 8.991], [2.35, 8.626, 5.71], [1.227, 9.735, 6.046], [10.524, 8.05, 12.338], [1.751, 4.032, 12.997], [7.623, 1.512, 6.151], [4.123, 8.383, 9.975], [9.323, 7.994, 6.364], [3.488, 4.469, 9.184], [2.025, 3.406, 5.33], [4.542, 7.228, 8.875], [2.175, 1.933, 7.381], [1.599, 7.894, 12.593], [8.579, 1.164, 10.552], [0.195, 1.284, 9.156], [6.69, 5.247, 13.53], [5.944, 7.46, 8.057], [6.15, 8.318, 6.677], [2.35, 9.19, 11.813], [9.496, 6.857, 11.779], [10.384, 8.081, 9.372], [2.676, 0.195, 9.611], [8.635, 5.38, 7.792], [1.447, 2.0, 5.923], [5.542, 9.42, 16.17], [6.402, 2.376, 10.894], [5.669, 10.212, 14.766], [1.909, 2.889, 14.108], [5.117, 5.284, 13.922], [1.71, 0.561, 5.202], [4.246, 3.065, 9.423], [5.939, 1.305, 15.072], [3.375, 7.465, 6.161], [9.518, 6.581, 5.582], [8.027, 2.563, 11.154], [7.717, 8.217, 6.257], [4.478, 5.738, 9.44], [3.365, 7.484, 7.786], [2.111, 4.739, 6.306], [2.672, 4.974, 12.027], [8.258, 4.146, 8.768], [6.875, 0.624, 7.317], [3.033, 4.495, 7.602], [9.944, 7.774, 7.871], [7.07, 9.778, 14.038], [2.239, 6.526, 12.102], [5.924, 9.937, 6.769], [8.842, 2.826, 8.016], [9.729, 9.459, 9.877], [4.935, 7.755, 5.705], [0.576, 4.932, 6.804], [10.242, 9.147, 5.676], [1.496, 8.222, 9.589], [9.269, 0.396, 9.328], [5.8, 2.678, 9.422], [5.98, 1.523, 8.309], [9.828, 6.816, 10.184], [2.686, 9.14, 10.186], [8.698, 3.841, 10.331], [9.948, 5.484, 12.447], [1.67, 0.915, 8.533], [10.326, 1.927, 6.046], [8.086, 10.448, 8.162], [4.182, 4.893, 12.612], [2.462, 4.529, 10.458], [9.042, 3.452, 19.704], [1.986, 8.694, 19.551], [2.065, 4.435, 23.518], [2.093, 10.163, 18.103], [9.07, 5.88, 21.988], [10.754, 8.985, 17.711], [7.254, 0.95, 17.907], [9.011, 10.209, 18.118], [3.909, 1.044, 17.787], [2.131, 0.896, 19.826], [7.314, 2.044, 21.512], [10.842, 2.404, 19.467], [2.059, 1.991, 23.456], [9.042, 6.136, 19.892], [3.814, 3.287, 23.095], [2.069, 6.194, 19.699], [7.315, 3.294, 23.099], [4.139, 6.359, 17.757], [5.568, 9.685, 23.515], [3.802, 2.328, 19.404], [10.812, 7.287, 21.497], [5.638, 10.07, 18.169], [10.519, 3.617, 17.654], [1.858, 3.332, 15.701], [10.564, 2.147, 16.177], [7.265, 2.296, 19.405], [7.318, 10.014, 21.702], [9.071, 9.692, 23.513], [5.606, 4.939, 18.295], [3.818, 4.758, 21.703], [4.948, 6.87, 14.332], [7.371, 7.589, 19.41], [10.815, 10.013, 21.691], [4.005, 3.7, 17.759], [3.813, 2.037, 21.507], [10.418, 6.297, 17.773], [5.568, 0.628, 21.993], [10.818, 8.541, 23.081], [2.066, 0.625, 21.98], [10.807, 2.041, 21.501], [7.257, 3.711, 17.868], [7.295, 6.195, 17.947], [2.047, 3.409, 19.431], [9.066, 1.999, 23.464], [5.568, 5.876, 21.991], [5.548, 3.441, 19.712], [3.82, 8.539, 23.085], [7.328, 7.292, 21.506], [3.822, 7.285, 21.502], [3.82, 10.01, 21.694], [5.562, 4.437, 23.523], [2.187, 10.116, 16.026], [3.772, 8.97, 17.925], [2.068, 7.244, 23.45], [9.126, 8.696, 19.632], [10.799, 7.553, 19.384], [8.932, 4.892, 18.283], [9.078, 7.248, 23.463], [7.317, 4.765, 21.709], [9.355, 0.453, 16.044], [9.066, 0.632, 21.986], [2.067, 5.871, 21.984], [3.778, 7.522, 19.402], [5.561, 1.994, 23.468], [9.088, 0.911, 19.776], [5.573, 7.245, 23.461], [9.068, 4.442, 23.52], [10.817, 4.758, 21.699], [5.548, 0.888, 19.841], [7.323, 8.542, 23.091], [10.814, 3.288, 23.091], [2.069, 9.685, 23.506], [2.324, -0.025, 13.924], [8.706, 4.666, 13.896], [3.649, 7.949, 15.816], [0.717, 1.742, 14.146], [7.137, 7.532, 13.965], [0.475, 1.099, 17.904], [3.258, 2.018, 13.961], [7.437, 8.975, 17.882], [1.979, 6.556, 16.147], [5.546, 6.137, 19.907], [8.062, 1.275, 14.466], [9.039, 3.082, 15.387], [8.865, 6.668, 14.969], [8.014, 7.352, 12.093], [2.089, 5.012, 17.685], [4.826, 4.355, 15.193], [5.596, 8.637, 19.589], [4.333, 9.799, 13.99], [10.658, 7.612, 15.873], [4.253, 2.469, 15.928]]}, "notes_on_the_results": {"known_limit": "Where our DFT code holds a lanthanide's 4f shell in the core, it uses pslibrary's PAW files with an added f projector. That projector was set by agreement with VASP, so a repeat in VASP isn't wholly independent. "}, "run_times": ["melt and quench of 2 cells with the learned potential PET-MAD, 64 runs (164 atoms): 3,601 to 6,739 s each on 4 vCPUs (AMD EPYC).", "r²SCAN relaxation in VASP, 128 runs (164 atoms): 1,107 to 6,938 s each on 16 vCPUs (AMD EPYC, Intel Xeon).", "HSE06 single point in VASP, 4 runs (164 atoms): 1,391 to 2,169 s each on 16 vCPUs (AMD EPYC, Intel Xeon)."]}